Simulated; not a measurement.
{"formula": "C4H16Fe3N4Se4", "space_group": "C2/c", "property": "altermagnetism and spin splitting", "method": {"name": "r²SCAN+rVV10", "program": "dft", "known_error": "Its classing of a given order agreed with a second analysis for all 137 antiferromagnets in our tests, so it is as sure as the calculated order and structure."}, "notes": ["The remaining notes are on the crystal's structure and ground state.", "Without a U, the gap in r²SCAN+rVV10 of a compound with moments on an open d shell can be several times too narrow.", "r²SCAN+rVV10 can choose the wrong magnetic order, or give one to a crystal that really has none."], "values": {"is_altermagnet": false, "largest_spin_moment_within_a_sphere_μB": 3.37, "best_other_order_less_best_altermagnet_meV_per_magnetic_atom": -16}, "structure": {"cell": {"a": 16.999, "b": 7.831, "c": 11.657, "beta": 121.47}, "sites": [["N", "8f", 0.1478, 0.0543, 0.953], ["N", "8f", 0.2428, 0.1332, 0.8235], ["H", "8f", 0.0677, 0.0751, 0.7437], ["H", "8f", 0.0812, 0.1386, 0.3024], ["H", "8f", 0.0933, 0.1032, 0.9567], ["H", "8f", 0.1748, 0.0864, 0.2014], ["H", "8f", 0.1734, 0.043, 0.5208], ["H", "8f", 0.2018, 0.2091, 0.7427], ["H", "8f", 0.1951, 0.378, 0.1694], ["H", "8f", 0.2485, 0.1231, 0.3769], ["Fe", "4c", 0.25, 0.25, 0], ["Fe", "8f", 0.0016, 0.4863, 0.6242], ["C", "8f", 0.116, 0.016, 0.3182], ["C", "8f", 0.1981, 0.035, 0.3014], ["Se", "8f", 0.0128, 0.2633, 0.498], ["Se", "8f", 0.1288, 0.4825, 0.8473]], "relaxed_in": "r²SCAN+rVV10", "starting_structure": "a measured one from the Crystallography Open Database"}, "ground_state": {"method": "r²SCAN+rVV10", "program": "dft", "energy_above_hull_meV_per_atom": 52, "magnetic_order": "antiferromagnetic"}, "notes_on_the_results": {"notes": ["In the calculated order, spins are opposed in all of the Fe2–Fe2 pairs at 2.88 Å and in all at 2.96 Å. An element's sites are numbered as they come in the structure. The real crystal's pattern can be another.", "It isn't an altermagnet, since a translation takes one spin's atoms to the other's, which makes the two spins' bands the same at every k-point. Of the orders that were searched, the best altermagnet lies 16 meV per Fe higher."]}}